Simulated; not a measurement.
{"step": "Al(Me-amd)(CH3)2* → Al(Me-amd)(CH3)* + CH3*", "abbreviations": {"Me-amd": "N,N'-dimethylacetamidinate, C4H9N2"}, "face": "NiAl(100)", "about": "Part of a network of reactions for the thermal atomic layer deposition of NiAl on itself. The slab was cut from the crystal at rev-vdW-DF2's lattice (a = 2.881 Å), and is 8.6 Å thick, with its lowest 57% of atoms held and Al outermost. In rev-vdW-DF2 its surface energy is 26% above that of the lowest face that was tried, (110), at chemical potentials midway between those of the film's equilibria with its two neighbouring solids. In rev-vdW-DF2's tests of this slab with Cl, CO and an adatom, a finer k-mesh than the energies' moved an energy of adsorption by up to 0.02 eV (1.4%), a wider cell (where the site was the same) by 0.007 eV (0.4%), and more held layers by 0.03 eV (1.9%), where the percentages are of those energies' mean size.", "method": "Plane-wave PAW DFT in our DFT code. rev-vdW-DF2 made the structures and vibrations, from starts that learned potentials proposed, and r²SCAN+rVV10, optB88-vdW and RPBE are single points on those structures. optB88-vdW is close kin to rev-vdW-DF2, so their agreement shows little, and RPBE has no dispersion, so it binds large fragments too weakly. A star marks what is adsorbed. Each fragment is alone in its cell on a clean face, where a film that grows is crowded and rough. Energies are electronic, with no zero-point energy unless they say so. The slab is Al48Ni36, with its lowest 48 atoms held, in a cell of 1.00 nm² by 27.5 Å, with a dipole correction. Its k-mesh is 2×2 shifted for structures and 3×3 shifted for energies, which are extrapolated from a Gaussian smearing of 0.2 eV. Each energy had a search for lower electronic states. rev-vdW-DF2's also tested for a magnet, and the other methods have spin only where it found one. Wavenumbers are with the slab held still, so by the reduced mass the stretch of a bond to one of its atoms is too low, by up to about half where that atom is much the lighter. Reactants and products are each at their lowest found, and apart, from runs that aren't among those timed here. Free molecules and solids were relaxed in rev-vdW-DF2 too, in cells and meshes of their own, and each method has one cutoff for them and the slab. Atoms count as bonded within 1.22 times the sum of their covalent radii plus 0.1 Å, and hollows of different stacking aren't told apart.", "search": "The learned potential PET-MAD began 18 scans and 40 guesses with the bonds half made, and refined the lowest, which it also tried at 24 other places. Another learned potential climbed from 32 copies of the lowest tops. A second search began from a low pose of Al(Me-amd)(CH3)2* that DFT had relaxed. DFT tried 6 of the lowest paths, and a lower one may exist. Moves between sites and conformers are taken to be faster than the step. One calculator jumped between all these structures, which is the likely cause of any warning on its trajectory's energy.", "known_errors": ["Against 15 barriers of small molecules on Ru, Rh, Ir and NiAl, derived from measurements (three are those of functionals that match molecular beams, one of them RPBE), the mean absolute error was 0.41 eV (46% of the mean size) in rev-vdW-DF2, 0.50 (55%) in r²SCAN+rVV10, 0.35 (39%) in optB88-vdW and 0.16 (18%) in RPBE. On average rev-vdW-DF2 put the 7 from the gas 0.56 eV (77%) too low, the 5 splittings on the surface 0.29 eV (31%) too low and the 3 recombinations 0.28 eV (22%) too high. In rev-vdW-DF2, 29 differences between them of over 0.2 eV (0.87 on average) were 58% off, and 86% had the right sign. So rev-vdW-DF2 missed our pass mark (0.2 eV and 25%, with differences under 50% off and 85% right in sign). RPBE met it. Trends between faces are barely tested. No measured case had a halogen, a precursor or a large ligand, or was on Mo or a silicide.", "In all 26 whole reactions that were checked against tabulated enthalpies (of metal halides, carbonyls and RuO₄), all four methods put the way from the gaseous precursor to the film too far uphill, by a mean 1.6 to 1.9 eV a molecule (47% to 57% of the mean size). Their spread doesn't show this error, and how it's shared among the steps is unknown.", "A random 162 steps were searched again on PET-MAD alone, about three times as hard and from another seed. In rev-vdW-DF2 its top was over 0.1 eV lower (about 14% of a typical barrier) in 24, and that much higher in 11. Only 10 of the lower ones were converged saddles that lead to the products, and those were at most 0.5 eV lower.", "As a test of the program alone, VASP made r²SCAN+rVV10 single points on the same structures for 1099 steps of smaller fragments without spin. Its barriers differed from our DFT code's by a mean 0.004 eV (0.6% of their mean size), and by at most 0.03."], "outcome": "The top is a saddle that was converged on DFT's forces, with a negative curvature along its mode. DFT relaxations from its two sides gave the structures before and after it. Those could stop at 0.05 eV/Å, so either may be a shelf and no true minimum.", "top_above_the_reactants_eV": {"rev-vdW-DF2": 0.51, "r²SCAN+rVV10": 0.56, "optB88-vdW": 0.53, "RPBE": 0.54, "range": "0.05 eV, 9% of their mean size (0.05 eV without RPBE)"}, "top_above_the_free_molecule_eV": {"rev-vdW-DF2": -2.56, "r²SCAN+rVV10": -2.78, "optB88-vdW": -2.64, "RPBE": -0.5, "range": "2.28 eV, 108% of their mean size (0.22 eV without RPBE)", "signs": "agree"}, "reaction_energy_eV": {"rev-vdW-DF2": -0.53, "r²SCAN+rVV10": -0.47, "optB88-vdW": -0.59, "RPBE": -0.77, "range": "0.30 eV, 51% of their mean size (0.12 eV without RPBE)", "signs": "agree"}, "rates": {"about": "By transition-state theory, at kT/h over the highest in free energy of the top and the two sides, with no tunnelling, diffusion or count of equivalent paths. Where two fragments meet, a constant is per site, and is to be multiplied by both coverages. The adsorbate's atoms vibrate harmonically on a rigid slab, with imaginary modes and those under 50 cm⁻¹ raised to that, which understates the entropy of what is loosely bound.", "°C": [200, 300, 400], "forward": {"rev-vdW-DF2_zero_point_change_to_the_top_eV": -0.04, "rev-vdW-DF2_prefactor_over_the_top_at_300_°C_per_s": "1.3e+13", "log10_rate_constant_per_s": {"rev-vdW-DF2": [8.1, 9.0, 9.7], "r²SCAN+rVV10": [7.6, 8.6, 9.3], "optB88-vdW": [7.9, 8.9, 9.5], "RPBE": [7.8, 8.7, 9.4], "range": [0.5, 0.4, 0.4], "range_without_RPBE": [0.5, 0.4, 0.4]}}, "backward": {"rev-vdW-DF2_zero_point_change_to_the_top_eV": -0.04, "rev-vdW-DF2_prefactor_over_the_top_at_300_°C_per_s": "9.8e+11", "log10_rate_constant_per_s": {"rev-vdW-DF2": [1.4, 3.2, 4.6], "r²SCAN+rVV10": [1.4, 3.3, 4.6], "optB88-vdW": [0.5, 2.5, 4.0], "RPBE": [-1.6, 0.8, 2.5], "range": [3.0, 2.5, 2.1], "range_without_RPBE": [0.9, 0.8, 0.6]}}, "from_the_gas": {"about": "Of an ideal gas that is trapped at every collision, and then either leaves or takes this step, on 15 sites a nm².", "collisions_per_site_and_s_at_10_Pa": [6800.0, 6200.0, 5700.0], "log10_chance_per_collision": {"rev-vdW-DF2": [0.0, 0.0, 0.0], "r²SCAN+rVV10": [0.0, 0.0, 0.0], "optB88-vdW": [0.0, 0.0, 0.0], "RPBE": [-3.5, -4.4, -5.0], "range": [3.5, 4.4, 5.0], "range_without_RPBE": [0.0, 0.0, 0.0]}}}, "in_rev-vdW-DF2": {"apart": {"Al(Me-amd)(CH3)2*": "Al to 3 Al; C to 1 Al (×2); N to 1 Al; N to 2 Al", "Al(Me-amd)(CH3)*": "Al to 3 Al; N to 1 Al (×2); C to 1 Al", "CH3*": "C to 1 Al"}, "along_the_path": {"before": {"eV_against_the_top_on_the_structures_mesh": -0.53, "parting_Al1–C2_Å": 2.34, "bonded": "Al to 3 Al; C to 1 Al (×2); N to 1 Al; N to 2 Al"}, "top": {"eV_against_the_top_on_the_structures_mesh": 0.0, "parting_Al1–C2_Å": 3.57, "bonded": "Al to 3 Al; C to 2 Al; N to 1 Al; C to 1 Al; N to 2 Al"}, "after": {"eV_against_the_top_on_the_structures_mesh": -0.91, "parting_Al1–C2_Å": 4.5, "bonded": "Al to 3 Al; C to 1 Al (×2); N to 1 Al; N to 2 Al"}}, "at_the_top": {"bonds_to_the_slab_Å": {"Al1–Al(s)": [2.52, 2.92, 2.96], "C2–Al(s)": [2.23, 2.26], "N14–Al(s)": [1.98], "C15–Al(s)": [2.13], "N20–Al(s)": [1.99, 2.1]}, "own_bonds_Å": {"Al1–C6": 1.98, "Al1–N14": 1.99, "C10–N14": 1.49, "N14–C15": 1.51, "C15–C16": 1.53, "C15–N20": 1.53, "N20–C21": 1.49}, "bader_charge_e": "not given, as its basins were doubtful", "work_function_eV": {"clean": 4.22, "with_it": 3.56}, "largest_move_of_a_slab_atom_Å": 0.23, "wavenumbers_cm-1": "107i 28 78 111 125 135 140 161 176 194 200 218 236 246 256 273 289 317 330 336 339 384 432 479 516 566 596 600 612 659 680 721 759 971 983 1036 1051 1055 1098 1101 1123 1152 1168 1193 1328 1351 1379 1381 1390 1396 1398 1420 1427 1429 1443 1445 1456 2680 2902 2909 2918 2924 2930 2961 2971 2974 2980 2990 2993 3003 3010 3014", "structure_Å": "Al1 0.00 0.00 2.09; C2 1.00 3.42 1.86; H3 1.66 2.76 2.45; H4 1.47 4.43 2.00; H5 0.03 3.56 2.37; C6 -0.19 0.57 3.98; H7 0.67 1.10 4.40; H8 -1.07 1.22 4.07; H9 -0.37 -0.32 4.62; C10 1.25 -2.45 2.85; H11 0.19 -2.75 2.89; H12 1.55 -2.10 3.85; H13 1.82 -3.35 2.59; N14 1.41 -1.38 1.83; C15 2.80 -0.80 1.72; C16 3.18 0.02 2.95; H17 3.16 -0.54 3.90; H18 2.51 0.88 3.06; H19 4.20 0.43 2.83; N20 3.84 -1.88 1.44; C21 4.56 -2.40 2.63; H22 5.06 -1.60 3.19; H23 5.35 -3.08 2.28; H24 3.90 -2.96 3.31; Al(s) 0.93 -1.83 -0.04; Al(s) 0.28 2.17 0.15; Al(s) -1.51 -0.26 0.10; Al(s) 1.73 4.40 -0.04; Al(s) 2.61 0.44 0.00; Al(s) 4.95 -1.17 -0.05; Al(s) 3.35 -3.32 -0.02"}}, "notes": ["No barrier was sought between the gas and its adsorbed state."], "run_times": ["a search for a fragment's poses with the learned potential PET-MAD (108 atoms): 875 s on 16 vCPUs (Intel Xeon).", "a search for a step's saddles with the learned potential PET-MAD, 2 runs (108 atoms): 1,543 to 1,729 s each on 16 vCPUs (Intel Xeon).", "rev-vdW-DF2 search for a saddle and its ends in our DFT code, with the learned potential PET-MAD choosing the steps, 3 runs (108 atoms): 766 to 857 s each on 16 vCPUs (AMD EPYC, Intel Xeon).", "rev-vdW-DF2 relaxation of a slab in our DFT code (84 atoms): 53 s on 16 vCPUs (Intel Xeon).", "rev-vdW-DF2 single point on a slab in our DFT code, with a search for lower electronic states, 3 runs (84 to 108 atoms): 37 to 685 s each on 16 vCPUs (AMD EPYC, Intel Xeon).", "r²SCAN+rVV10 single point on a slab in our DFT code, with a search for lower electronic states, 2 runs (84 to 108 atoms): 130 to 572 s each on 16 vCPUs (AMD EPYC, Intel Xeon).", "optB88-vdW single point on a slab in our DFT code, with a search for lower electronic states, 2 runs (84 to 108 atoms): 55 to 73 s each on 16 vCPUs (AMD EPYC, Intel Xeon).", "RPBE single point on a slab in our DFT code, with a search for lower electronic states, 2 runs (84 to 108 atoms): 29 to 44 s each on 16 vCPUs (AMD EPYC, Intel Xeon).", "searches for saddles and their ends with a learned potential, and not DFT (108 atoms): 23 s on one shared H100.", "rev-vdW-DF2 force constants of an adsorbate by finite differences in our DFT code, 4 runs (108 atoms): 479 to 1,348 s each on 16 vCPUs (AMD EPYC, Intel Xeon)."]}